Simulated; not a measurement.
{"formula": "CsBa2SnS4Cl", "space_group": "I4/mcm", "property": "lattice thermal conductivity", "of": {"temperature_K": 300}, "method": {"name": "the phonons' Boltzmann equation with three-phonon, four-phonon and isotope scattering, and wave-like tunnelling between branches, on forces from r²SCAN+rVV10", "program": "The DFT code, phono3py 4.13 and FourPhonon 1.3, with our own scripts for the force constants", "known_error": "In our test of r²SCAN near 300 K on 44 crystals that are bonded in three dimensions, it lay typically 13% above single crystals' measured values and 50% above polycrystals', and one in ten was off by a factor of 2."}, "notes": ["The crystal is taken as perfectly ordered, and any mixing of its elements on one kind of site, as in a solid solution, would usually lower the conductivity, and greatly if their masses differ widely.", "The conductivity is a mean over directions, for the perfect lattice as it is at 0 K, whether or not that survives to this temperature.", "The force constants were fitted to the forces in 66 randomly displaced supercells, with Born charges found by perturbation theory with r²SCAN.", "The strongest bonds set the cubic forces' share, which says little of a loosely held atom.", "The carriers' medians are weighted by the heat that each mode carries, and that of the free path needn't be the product of the other two. These medians follow whichever modes still carry the heat, so more scattering can raise them.", "Branches are counted from the lowest at each wavevector.", "The phonons' mesh has 490 wavevectors, and a listed mode's share of the heat is that of all its equivalent wavevectors together. The modes nearest Γ also stand for the longer waves that the mesh misses, so their shares, and those of the lowest frequencies, depend on the mesh.", "Tunnelling between branches is in the conductivity, and is left out of the shares of the heat and of the medians.", "Wavevectors q are in the reciprocal axes of the conventional cell.", "The values leave out spin–orbit coupling.", "The remaining notes are on the crystal's structure and ground state.", "The gap in r²SCAN+rVV10 is typically 20 to 30% too narrow, by our tests."], "values": {"conductivity_W_per_m_K": 1.2, "conductivity_by_axis_W_per_m_K": {"a": 0.99, "b": 0.99, "c": 1.5}, "isotopically_pure_conductivity_W_per_m_K": 1.2, "conductivity_in_100_nm_grains_W_per_m_K": 0.9, "conductivity_by_axis_within_one_100_nm_grain_W_per_m_K": {"a": 0.79, "b": 0.79, "c": 1.1}, "frequency_below_which_heat_is_carried_in_100_nm_grains_cm-1": {"50%": 41, "90%": 113}, "percent_of_heat_by_the_lowest_three_branches_in_100_nm_grains": 62, "lattice_thermal_diffusivity_mm2_per_s": 0.88, "isochoric_heat_capacity_MJ_per_m3_K": 1.31, "heat_carriers": {"median_free_path_nm": 19, "median_speed_km_per_s": 2.0, "median_lifetime_ps": 8.9, "percent_of_heat_capacity_that_carries_half_the_heat": 0.73}, "frequency_below_which_heat_is_carried_cm-1": {"50%": 35, "90%": 97}, "percent_of_heat_by_frequency_cm-1": {"0 to 20": 24, "20 to 40": 36, "40 to 60": 16, "60 to 80": 8, "80 to 100": 7, "100 to 120": 2, "120 to 140": 2, "140 to 160": 1, "over 160": 4}, "percent_of_heat_by_branch": {"1": 21, "2": 24, "3": 27, "4": 3, "5": 2, "6": 0, "7 to 54": 25}, "modes_that_carry_the_most_heat": [{"branch": 3, "at": "q = (0, 0, 1/5)", "equivalent_wavevectors": 2, "frequency_cm-1": 20, "speed_km_per_s": 4.2, "lifetime_ps": 55, "percent_of_heat": 4.9}, {"branch": 3, "at": "q = (1/7, 0, 1/5)", "equivalent_wavevectors": 8, "frequency_cm-1": 29, "speed_km_per_s": 3.8, "lifetime_ps": 16, "percent_of_heat": 4.8}, {"branch": 3, "at": "q = (1/7, 0, 0)", "equivalent_wavevectors": 4, "frequency_cm-1": 19, "speed_km_per_s": 3.4, "lifetime_ps": 26, "percent_of_heat": 3.8}, {"branch": 2, "at": "q = (1/7, 0, 0)", "equivalent_wavevectors": 4, "frequency_cm-1": 13, "speed_km_per_s": 2.4, "lifetime_ps": 47, "percent_of_heat": 3.5}, {"branch": 1, "at": "q = (1/7, 0, 0)", "equivalent_wavevectors": 4, "frequency_cm-1": 12, "speed_km_per_s": 2.1, "lifetime_ps": 50, "percent_of_heat": 2.8}, {"branch": 3, "at": "q = (1/7, 1/7, 1/5)", "equivalent_wavevectors": 8, "frequency_cm-1": 35, "speed_km_per_s": 3.6, "lifetime_ps": 12, "percent_of_heat": 2.7}, {"branch": 2, "at": "q = (1/7, 0, 1/5)", "equivalent_wavevectors": 8, "frequency_cm-1": 16, "speed_km_per_s": 2.2, "lifetime_ps": 27, "percent_of_heat": 2.6}, {"branch": 1, "at": "q = (1/7, 0, 1/5)", "equivalent_wavevectors": 8, "frequency_cm-1": 15, "speed_km_per_s": 2.1, "lifetime_ps": 31, "percent_of_heat": 2.6}], "heat_capacity_weighted_anharmonic_linewidth_percent_of_frequency": 3.2, "cubic_forces_at_classical_thermal_displacements_percent_of_harmonic": 21, "four_phonon_percent_of_heat_carrying_phonons_scattering": 8, "tunnelling_percent_of_conductivity": 15}, "structure": {"cell": {"a": 8.719, "c": 14.182}, "sites": [["Cs", "4a", 0, 0, 0.25], ["Ba", "8h", 0.1607, 0.6607, 0], ["Sn", "4b", 0, 0.5, 0.25], ["S", "16l", 0.1448, 0.6448, 0.3616], ["Cl", "4c", 0, 0, 0]], "relaxed_in": "r²SCAN+rVV10", "starting_structure": "a calculated one from the Open Quantum Materials Database"}, "ground_state": {"method": "r²SCAN+rVV10", "program": "dft", "energy_above_hull_meV_per_atom": 0, "magnetic_order": "none"}, "notes_on_the_results": {"notes": ["The conductivity would be 9% higher without four-phonon scattering, and unchanged in the relaxation-time approximation.", "Our own correction for the longest sound waves, which phono3py's mesh samples poorly, gives 12% of the conductivity.", "The grains' walls are taken to scatter every phonon. The conductivity in grains includes 0.17 W/(m K) of tunnelling, which was calculated again with the walls' scattering added to the modes' widths. The values by axis within one grain include tunnelling.", "Tunnelling isn't calculated again for the mean values without four-phonon scattering and with one isotope of each element, but is held at 0.17 W/(m K).", "By the fitted force constants, the lowest optical mode at Γ is 47 cm⁻¹, with 40% of its kinetic energy on Ba, 36% on Sn and 16% on S; and the lowest mode of the waves that double the cell, at q = (1/2, 0, 1/2), is 42 cm⁻¹, moving the atoms mostly perpendicular to c, with 34% of its kinetic energy on Cs, 32% on Ba, 17% on Sn and 14% on S. A mode can be low because its atoms are heavy, so these shares needn't show which atom is held most loosely.", "A separate calculation of its harmonic spectrum, by frozen waves, found no imaginary mode at its own wavevectors."]}, "run_times": {"this_property": ["Drawing of randomly displaced supercells: 1 s on 4 vCPUs (AMD EPYC).", "r²SCAN+rVV10 single point, 70 runs: from 7 s (54 atoms, 2 k-points) to 26 s (90 atoms, 4 k-points) on 16 vCPUs (AMD EPYC), summing to 17 min.", "r²SCAN DFPT permittivity and Born charges with their ground state (18 atoms, 3×3×3 k-mesh, further k-points of its own for the field's response): 18 s on 16 vCPUs (AMD EPYC).", "phono3py and FourPhonon, phonon Boltzmann transport with three-phonon scattering and randomly sampled four-phonon processes, after a fit of force constants to given forces (18 atoms, 490 three-phonon q-points): 3.6 min on 16 vCPUs (Intel Xeon).", "Together these used 5.6 vCPU-hours."]}}